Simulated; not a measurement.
{"formula": "La2CoCrO6", "space_group": "P2_1/c", "property": "refractive index and optical absorption", "method": {"name": "r²SCAN+U by independent particles, moved to HSE06's gap, without excitons, local fields, phonons or spin–orbit coupling", "program": "dft"}, "notes": ["In a magnet one shift for all transitions is crude, and those within an ion's own shell, which colour many such crystals, are missing. r²SCAN+U misplaces the f levels of La, so the transitions from or to them are unreliable.", "The onsets share the error of HSE06's gap. In our tests on 44 magnetic insulators of 3d metals, HSE06 missed the measured gap, mostly an edge of absorption, by 0.7 eV on average, and was usually too wide.", "The remaining notes are on the crystal's structure and ground state.", "In our tests on oxides, the gap in r²SCAN with a U missed measured ones by 0.5 eV on average, and was about as often too wide as too narrow.", "r²SCAN+U can choose the wrong magnetic order, or give one to a crystal that really has none."], "caution": "Some of these results are doubtful; see the notes after them.", "values": {"refractive_index_at_long_wavelengths": 2.29, "electronic_permittivity": 5.23, "refractive_index_at_589_nm": 2.38, "refractive_index_at_589_nm_by_polarisation": {"perpendicular to the ab plane": 2.37, "along b": 2.37, "along a": 2.4}, "birefringence_at_long_wavelengths": 0.026, "birefringence_at_589_nm": 0.03, "abbe_number": 17, "onset_of_direct_absorption_at_1_per_μm_eV": 3.17, "onset_above_band_gap_eV": 0.2, "onset_of_direct_absorption_at_10_per_μm_eV": 3.56, "direct_absorption_at_589_nm_per_μm": 0, "efficiency_of_an_ideal_solar_cell_0.5_μm_thick_by_direct_absorption_percent": 3.0}, "structure": {"cell": {"a": 5.478, "b": 5.437, "c": 9.446, "beta": 125.35}, "sites": [["La", "4e", 0.2453, 0.0202, 0.7495], ["Co", "2a", 0, 0, 0], ["Cr", "2d", 0.5, 0, 0.5], ["O", "4e", 0.1886, 0.228, 0.4656], ["O", "4e", 0.2364, 0.7232, 0.4654], ["O", "4e", 0.3118, 0.0065, 0.2473]], "relaxed_in": "r²SCAN+U (U = 2.3 eV on Co and 1 eV on Cr)", "starting_structure": "a guess, made by putting other elements into another crystal's structure, and relaxing or resizing it with learned potentials"}, "ground_state": {"method": "r²SCAN+U", "program": "dft", "energy_above_hull_meV_per_atom": 0, "magnetic_order": "ferromagnetic"}, "notes_on_the_results": {"notes": ["The shift to HSE06's gap, of 1.35 eV, is probably set by d or f levels. It would then be false for the other transitions, and this spectrum far from the real one.", "Every transition is moved up by 1.35 eV, which makes the least direct gap 2.98 eV, as in HSE06. That is also its band gap.", "The transition across r²SCAN+U's least direct gap, at Γ, is forbidden or nearly so: its Kane energy 2|p|²/m is under 0.01 eV. The first transition at that point whose mean Kane energy is 1 eV or more lies 1.32 eV higher.", "The polarisations' onsets lie close together: their spread, from where one reaches 1 per μm to where all do, is 0.05 eV.", "Up to 10 eV, the mean ε₂, smoothed, has peaks of 2.8 at 3.7 eV, 3.5 at 4.8 eV and 7.6 at 7.8 eV.", "Sunlight (AM1.5G) offers 2.0 mA/cm² above the band gap of 2.98 eV, of which a film 500 nm thick on a mirror, with no reflection at its front, absorbs 1.2. With only the radiative loss of a perfect absorber with that gap, a film's efficiency would be 3.0%.", "If this gap lies between the filled and the empty d levels of Co, HSE06 may overstate it, since in pyrite it sets such levels over 1 eV farther apart than GW does (Zhang and Jiang, 2021, Front. Chem. 9, 747972). The onsets would then be too high, and the index too low."], "on_the_method": {"known_error": "In our test on pyrite, in which so large a shift was set by d levels, this method put the edge of absorption over 1 eV too high."}}, "run_times": {"this_property": ["HSE06 single point with band energies (20 atoms, 32 k-points, bands at 3 k-points, spin-polarised): 1.8 min on 16 vCPUs (AMD EPYC).", "r²SCAN+U single point with independent-particle optics, 2 runs (20 atoms, 192 k-points, spin-polarised): 1.9 min (1 k-point for the optics, 96 empty bands) and 35 min (122 empty bands) on 16 vCPUs (AMD EPYC).", "Together these used 10 vCPU-hours."]}}